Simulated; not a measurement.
{"formula": "MgScNpO6", "space_group": "P-31c", "property": "electric field gradients and quadrupole couplings", "method": {"name": "r²SCAN", "program": "dft", "known_error": "In our tests on 74 crystals, 83 quadrupole couplings of various elements lay typically 10% from the measured ones, and within 25% four times in five, though small ones can be far off."}, "notes": ["The gradients are for atoms at rest. Vzz is the tensor's principal value of largest size. A coupling is the size of eQVzz/h, for the isotope's tabulated quadrupole moment Q (Stone, IAEA, INDC(NDS)-0833, 2021). The gradients are calculated with harder PAW data than usual, which can change the gradients at elements other than Np by about a tenth.", "Spin–orbit coupling is left out, which can move the gradients at and beside Np. In our tests it moved some heavy elements' by next to nothing, and Bi's in Bi₂Se₃ by over half.", "The remaining notes are on the crystal's structure and ground state.", "Where empty 5f levels set the gap, that in r²SCAN can be far narrower than a hybrid functional's, and we haven't tested it against measurement.", "With spin–orbit coupling a gap in r²SCAN is usually too narrow, so it needn't be nearer the real one than the gap without."], "values": {"sites": {"Mg": {"Vzz_1e21_V_per_m2": 0.53, "asymmetry": 0.0, "isotope": "25Mg", "quadrupole_coupling_size_MHz": 2.57, "highest_NQR_line_MHz": 0.772}, "Sc": {"Vzz_1e21_V_per_m2": 0.49, "asymmetry": 0.0, "isotope": "45Sc", "quadrupole_coupling_size_MHz": 2.6, "highest_NQR_line_MHz": 0.557}, "Np": {"Vzz_1e21_V_per_m2": 20.7, "asymmetry": 0.0, "Vzz_axis": "along c"}, "O": {"Vzz_1e21_V_per_m2": 3.55, "asymmetry": 0.55, "isotope": "17O", "quadrupole_coupling_size_MHz": 2.2, "highest_NQR_line_MHz": 0.626}}}, "structure": {"cell": {"a": 5.262, "c": 9.084}, "sites": [["Mg", "2c", "1/3", "2/3", 0.25], ["Sc", "2b", 0, 0, 0], ["Np", "2d", "2/3", "1/3", 0.25], ["O", "12i", 0.0099, 0.3432, 0.6319]], "relaxed_in": "r²SCAN", "starting_structure": "a calculated one from the Alexandria database"}, "ground_state": {"method": "r²SCAN", "program": "dft", "energy_above_hull_meV_per_atom": 100, "magnetic_order": "none"}, "run_times": {"this_property": ["r²SCAN single point with electric field gradients (18 atoms, 196 k-points, 800 eV cutoff): 48 s on 4 vCPUs (Intel Xeon)."]}}